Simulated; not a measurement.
{"formula": "Mg2RhAu3", "space_group": "Pm", "property": "plasma frequency and Fermi velocity", "method": {"name": "r²SCAN", "program": "The DFT code and BoltzTraP2 26.3.1", "known_error": "In our tests on 28 metals, its plasma frequencies missed the measured ones by 13% in the median and were mostly too high, most of all in the magnets Fe and FeSn, at 1.7 and 2.6 times the measured."}, "notes": ["BoltzTraP2 interpolated the bands from 4422 irreducible k-points. The sums over the Fermi surface are at 300 K, without spin–orbit coupling. The plasma frequency is Drude's, unscreened. All electrons are taken to have one mean free path λ, which isn't calculated. Correlations that make electrons heavier are left out."], "structure": {"cell": {"a": 4.943, "b": 4.68, "c": 4.989, "beta": 119.73}, "sites": [["Mg", "1a", 0, 0, 0], ["Mg", "1b", 0.3845, 0.5, 0.9982], ["Rh", "1a", 0.6855, 0, 0.3332], ["Au", "1a", 0.3457, 0, 0.6742], ["Au", "1b", 0.0222, 0.5, 0.3157], ["Au", "1b", 0.693, 0.5, 0.649]], "relaxed_in": "r²SCAN", "starting_structure": "a calculated one from the Open Quantum Materials Database"}, "values": {"plasma_frequency_eV": 5.04, "rms_fermi_velocity_1e5_m_per_s": 6.17, "resistivity_times_mean_free_path_1e-16_ohm_m2": 12.4, "lowest_plasma_frequency_eV": 4.84, "highest_plasma_frequency_eV": 5.17, "resistivity_times_mean_free_path_along_best_axis_1e-16_ohm_m2": 12.0, "resistivity_times_mean_free_path_along_worst_axis_1e-16_ohm_m2": 13.1}, "ground_state": {"method": "r²SCAN", "program": "dft", "energy_above_hull_meV_per_atom": 94, "magnetic_order": "none"}, "notes_on_the_results": {"notes": ["The plasma frequency is 5.17 eV at 3° from the normal to the bc plane, 5.10 along b and 4.84 at 3° from c, with a root mean square of 5.04. On their own k-mesh, these sums have 0.43 states per eV and atom at the Fermi level.", "The resistivity times λ is 12.0 × 10⁻¹⁶ Ω m² at 3° from the normal to the bc plane, 12.2 along b and 13.1 at 3° from c, with a harmonic mean of 12.4."]}, "run_times": {"this_property": ["r²SCAN single point with band energies (6 atoms, 432 k-points, bands at 222 k-points): 32 s on 4 vCPUs (AMD EPYC).", "r²SCAN single point with band energies, 8 runs (6 atoms, 432 k-points): from 15 s (bands at 320 k-points) to 32 s (bands at 1,576 k-points) on 16 vCPUs (AMD EPYC), summing to 3.0 min.", "BoltzTraP2, band interpolation and Boltzmann transport, 3 runs (6 atoms, 5 bands): from 12 s (222 irreducible k-points) to 26 s (1,576 irreducible k-points) on 4 vCPUs (AMD EPYC), summing to 50 s.", "BoltzTraP2, band interpolation and Boltzmann transport (6 atoms, 5 bands, 4,422 irreducible k-points): 53 s on 32 vCPUs (Intel Xeon).", "Together these used 81 vCPU-minutes."]}}